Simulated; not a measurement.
{"fragment": "Ir", "formula": "Ir", "face": "Ir(211)", "about": "Part of a network of reactions for the thermal atomic layer deposition of Ir on itself. The slab was cut from the crystal at rev-vdW-DF2's lattice (a = 3.859 Å), and is 8.5 Å thick, with its lowest 50% of atoms held. It has (111) terraces three atoms wide, between (100) steps. In rev-vdW-DF2's tests of this slab with Cl, CO and an adatom, a finer k-mesh than the energies' moved an energy of adsorption by up to 0.008 eV (0.4%), a wider cell (where the site was the same) by 0.009 eV (0.5%), and more held layers by 0.02 eV (1.2%), where the percentages are of those energies' mean size.", "method": "Plane-wave PAW DFT. rev-vdW-DF2 made the structures and vibrations, from starts that learned potentials proposed, and r²SCAN+rVV10, optB88-vdW and RPBE are single points on those structures. optB88-vdW is close kin to rev-vdW-DF2, so their agreement shows little, and RPBE has no dispersion, so it binds large fragments too weakly. A star marks what is adsorbed. Each fragment is alone in its cell on a clean face, where a film that grows is crowded and rough. Energies are electronic, with no zero-point energy unless they say so. The slab is Ir72, with its lowest 36 atoms held, in a cell of 1.09 nm² by 22.5 Å, with a dipole correction. Its k-mesh is 2×2 shifted for structures and 3×3 shifted for energies, which are extrapolated from a Gaussian smearing of 0.2 eV. Each energy had a search for lower electronic states. rev-vdW-DF2's also tested for a magnet, and the other methods have spin only where it found one. Free molecules and solids were relaxed in rev-vdW-DF2 too, in cells and meshes of their own, and each method has one cutoff for them and the slab. Atoms count as bonded within 1.22 times the sum of their covalent radii plus 0.1 Å, and hollows of different stacking aren't told apart. Wavenumbers are with the slab held still, so by the reduced mass the stretch of a bond to one of its atoms is too low, by up to about half where that atom is much the lighter.", "search": "The learned potential PET-MAD relaxed 32 starts, which were made by docking it at random sites. Another learned potential relaxed 48 more starts. DFT relaxed 2 of the proposed structures.", "known_errors": ["Against 9 binding energies of H, O and small molecules on Ru, Rh and Ir, derived from measurements, the mean absolute error was 0.33 eV (29% of the mean size) in rev-vdW-DF2, 0.49 (43%) in r²SCAN+rVV10, 0.33 (29%) in optB88-vdW and 0.29 (25%) in RPBE. In rev-vdW-DF2, all of them were too strong. RPBE's error is mostly that of NH₃ and two alkanes, which it binds too weakly or not at all. In rev-vdW-DF2, 7 differences between them of over 0.2 eV (0.61 on average) were 25% off, and 100% had the right sign. So rev-vdW-DF2 missed our pass mark (0.2 eV and 25%, with differences under 50% off and 85% right in sign). Trends between faces are barely tested. No measured case had a halogen, a precursor or a large ligand, or was on Mo or a compound.", "A random 75 early fragments were searched again, about three times as hard and from another seed. In rev-vdW-DF2 that found a state over 0.1 eV lower (3% of a mean formation energy) in 6 of them, by at most 0.8 eV. The larger ones among them had had about 50 to 65 starts on PET-MAD, where later ones have 112."], "formation_energy_eV": {"reaction": "Ir(solid) → Ir*", "rev-vdW-DF2": 0.52, "r²SCAN+rVV10": 0.51, "optB88-vdW": 0.49, "RPBE": 0.47, "range": "0.05 eV, 10% of their mean size (0.03 eV without RPBE)", "signs": "agree"}, "in_rev-vdW-DF2": {"bonded": "Ir to 5 Ir", "bonds_to_the_slab_Å": {"Ir1–Ir(s)": [2.54, 2.54, 2.6, 2.6, 2.73]}, "bader_charge_e": -0.06, "work_function_eV": {"clean": 5.53, "with_it": 5.41}, "d_band_centre_of_the_bonded_atoms_when_clean_eV": -2.1, "largest_move_of_a_slab_atom_Å": 0.1, "wavenumbers_cm-1": "106 107 152", "poses_and_their_eV_above_it_on_the_structures_mesh": [["Ir to 5 Ir", 0.0], ["Ir to 4 Ir", 1.17]], "structure_Å": "Ir1 0.00 0.00 0.73; Ir(s) 1.22 -0.75 -1.37; Ir(s) -0.98 1.05 -1.37; Ir(s) 1.50 1.83 -0.63; Ir(s) -2.38 -0.75 0.03; Ir(s) -0.26 -2.49 0.03"}, "run_times": ["a search for a fragment's poses with the learned potential PET-MAD (73 atoms): 60 s on 16 vCPUs (AMD EPYC).", "relaxations with a learned potential, and not DFT (73 atoms): 5 s on one shared H100.", "rev-vdW-DF2 relaxation of a slab, 3 runs (72 to 73 atoms): 37 to 192 s each on 16 vCPUs (AMD EPYC, Intel Xeon).", "rev-vdW-DF2 single point on a slab, with a search for lower electronic states, 3 runs (72 to 73 atoms): 26 to 364 s each on 16 vCPUs (AMD EPYC).", "r²SCAN+rVV10 single point on a slab, with a search for lower electronic states, 2 runs (72 to 73 atoms): 165 to 301 s each on 16 vCPUs (AMD EPYC, Intel Xeon).", "optB88-vdW single point on a slab, with a search for lower electronic states, 2 runs (72 to 73 atoms): 40 to 77 s each on 16 vCPUs (AMD EPYC, Intel Xeon).", "RPBE single point on a slab, with a search for lower electronic states, 2 runs (72 to 73 atoms): 35 to 47 s each on 16 vCPUs (AMD EPYC).", "rev-vdW-DF2 force constants of an adsorbate by finite differences in the DFT code (73 atoms): 172 s on 16 vCPUs (Intel Xeon)."]}